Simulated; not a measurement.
{"formula": "MnPd8Al2", "space_group": "C2/m", "property": "altermagnetism and spin splitting", "method": {"name": "r²SCAN", "program": "dft", "known_error": "Its classing of a given order agreed with a second analysis for all 137 antiferromagnets in our tests, so it is as sure as the calculated order and structure."}, "notes": ["The remaining notes are on the crystal's structure and ground state.", "r²SCAN can give a metal moments that are too large, or that the real one lacks, and can choose the wrong order."], "values": {"is_altermagnet": false, "largest_spin_moment_within_a_sphere_μB": 4.15}, "structure": {"cell": {"a": 13.531, "b": 4.057, "c": 6.243, "beta": 109.61}, "sites": [["Mn", "2a", 0, 0, 0], ["Pd", "4i", 0.1051, 0, 0.4675], ["Pd", "4i", 0.1777, 0, 0.9301], ["Pd", "4i", 0.3473, 0, 0.7842], ["Pd", "4i", 0.4585, 0, 0.27], ["Al", "4i", 0.2812, 0, 0.3438]], "relaxed_in": "r²SCAN", "starting_structure": "a calculated one from the Alexandria database"}, "ground_state": {"method": "r²SCAN", "program": "dft", "energy_above_hull_meV_per_atom": 24, "magnetic_order": "antiferromagnetic"}, "notes_on_the_results": {"notes": ["In the calculated order, spins are parallel out to 4.06 Å, and opposed in all of the Mn–Mn pairs at 6.24 Å and in all at 7.06 Å. The real crystal's pattern can be another.", "It isn't an altermagnet, since a translation takes one spin's atoms to the other's, which makes the two spins' bands the same at every k-point. None of the orders that were searched is one."]}}